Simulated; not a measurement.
{"formula": "Sr2RhN", "space_group": "P4/mmm", "property": "surface energy and work function", "of": {"face": "(0 0 1)", "termination": "half a plane of Rh, with Sr2N at 1.89 Å beneath it as cut"}, "method": {"name": "r²SCAN+rVV10 on a slab", "program": "dft", "known_error": "In our r²SCAN tests, work functions were 0.2 eV too low on average and up to 0.7 (37 faces of 16 crystals), and five elements' mean surface energies within 21% of measurement; compounds' are untested."}, "notes": ["The surface stress is rough: in our test on one face of a metal, it went from 0.8 to 1.9 N/m with the mesh and the thickness.", "The cut leaves half of one plane on each side, and a face that ends in a whole plane can have very different values.", "The cut breaks 14.1 Sr–Rh (3.26 Å) and 3.5 Rh–N (1.89 Å) bonds per nm², for the two new faces together.", "The slab is bare and stoichiometric. A learned potential (PET-OMat) chose its cut and starting positions, from which r²SCAN+rVV10 relaxed it. A reconstruction may have been missed, and no other thickness was tried."], "caution": "Some of these results are doubtful; see the notes after them.", "structure": {"cell": {"a": 5.32, "c": 3.786}, "sites": [["Sr", "2e", 0, 0.5, 0.5], ["Rh", "1a", 0, 0, 0], ["N", "1b", 0, 0, 0.5]], "relaxed_in": "r²SCAN+rVV10", "starting_structure": "a calculated one from the Alexandria database", "slab": {"atoms": 32, "thickness_A": 15.1, "surface_cell": {"a": 5.32, "b": 10.64, "gamma": 90.0}}}, "values": {"surface_energy_J_per_m2": 1.22, "work_function_eV": 2.98, "tensile_surface_stress_averaged_over_directions_N_per_m": 0.4, "outer_atoms_move_out_from_slab_middle_A": {"Rh": -0.09}}, "ground_state": {"method": "r²SCAN+rVV10", "program": "dft", "energy_above_hull_meV_per_atom": 37, "magnetic_order": "none"}, "notes_on_the_results": {"notes": ["Another cut of this face gives 1.24 J/m², as the mean of its two sides.", "Another cut of this face, which the learned potential puts about as low or lower, wasn't calculated to the end or failed a check."]}, "run_times": {"this_property": ["The learned potential PET-OMat, first guess at the structure, which DFT may not use (4 atoms): 7 s on 4 vCPUs (AMD EPYC).", "The learned potential PET-OMat, screening and relaxations of candidate slabs, 3 runs (at most 112 atoms): from 31 s (1 face) to 4.0 min (12 faces) on 16 vCPUs, summing to 5.3 min.", "r²SCAN+rVV10 relaxation in a fixed cell, 5 runs (cell with vacuum): from 22 s (16 atoms, 49 k-points, 5 steps) to 2.0 min (32 atoms, 28 k-points, 6 steps) on 16 vCPUs (Intel Xeon), summing to 4.8 min.", "r²SCAN+rVV10 single point, 8 runs: from 19 s (8 atoms, 1,188 k-points) to 2.1 min (32 atoms, 66 k-points, cell with vacuum) on 16 vCPUs (Intel Xeon), summing to 6.2 min.", "r²SCAN+rVV10 single point (4 atoms, 2,178 k-points): 26 s on 4 vCPUs (Intel Xeon).", "Together these used 4.4 vCPU-hours.", "These runs were for 5 cuts of its faces together."]}}